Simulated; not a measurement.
{"fragment": "H2", "formula": "H2", "covered_by": "H*, 30 in the cell, or 21.4 a nm²", "face": "Al₃Ti(110)", "about": "Part of a network of reactions for the thermal atomic layer deposition of Al3Ti on itself. The slab was cut from the crystal at rev-vdW-DF2's lattice (a = 3.833, c = 8.610 Å), and is 8.1 Å thick, with its lowest 57% of atoms held and Al outermost. In rev-vdW-DF2 it had the lowest surface energy of 23 endings of 9 low-index faces that aren't polar, each in its smallest cell, at chemical potentials midway between those of the film's equilibria with its two neighbouring solids. In rev-vdW-DF2's tests of this slab with Cl, CO and an adatom, a finer k-mesh than the energies' moved an energy of adsorption by up to 0.03 eV (1.9%), a wider cell (where the site was the same) by 0.007 eV (0.5%), and more held layers by 0.07 eV (4.5%), where the percentages are of those energies' mean size.", "method": "Plane-wave PAW DFT in our DFT code. rev-vdW-DF2 made the structures and vibrations, from starts that learned potentials proposed, and r²SCAN+rVV10, optB88-vdW and RPBE are single points on those structures. optB88-vdW is close kin to rev-vdW-DF2, so their agreement shows little. RPBE has no dispersion, so it binds large fragments too weakly, to the slab and to each other. A star marks what is adsorbed. Energies are electronic, with no zero-point energy unless they say so. PET-MAD ran with D3 dispersion. The slab is Al66Ti18, with its lowest 48 atoms held, in a cell of 1.40 nm² by 25 Å, with a dipole correction. Its k-mesh is 2×2 shifted for structures and 3×3 shifted for energies, which are extrapolated from a Gaussian smearing of 0.2 eV. Each energy had a search for lower electronic states. rev-vdW-DF2's also tested for a magnet, and the other methods have spin only where it found one. In a bond or a structure the slab's atoms are marked (s) and the layer's (l), and z is from the slab's highest atom under the layer alone. Atoms count as bonded within 1.22 times the sum of their covalent radii plus 0.1 Å, and hollows of different stacking aren't told apart. Wavenumbers are with the slab held still, so by the reduced mass the stretch of a bond to one of its atoms is too low, by up to about half where that atom is much the lighter. The layer is held still too, so the stretch of a heavy atom's bond to one of its light atoms can be several times too low. The layer's copies are spectators, and whatever the equation names is added to them. Every structure has that same count, which stay whole on the slab but are arranged anew, and its energy is taken against the layer alone, as its own search arranged it, which needn't be the lowest way. What is added can squeeze the spectators into the rest of a small cell, which can cost more than on a wide face at this coverage. Only a metal atom that is added, bare or in a complex, may bond to spectators, and not if one of its ligands is their like. Any other bond to one counts as another species, and so as another step. Whether such a layer would form, or last at a process's temperature, isn't tested here.", "the_layer_alone_in_rev-vdW-DF2": {"copies_by_their_bonds": {"H to 2 Al and 1 Ti": 13, "H to 2 Al": 11, "H to 1 Al and 1 Ti": 4, "H to 1 Al": 2}, "copies_under_a_slab_atom": 1}, "known_errors": ["Against 9 binding energies of H, O and small molecules on Ru, Rh and Ir, derived from measurements, the mean absolute error was 0.33 eV (29% of the mean size) in rev-vdW-DF2, 0.49 (43%) in r²SCAN+rVV10, 0.33 (29%) in optB88-vdW and 0.29 (25%) in RPBE. In rev-vdW-DF2, all of them were too strong. RPBE's error is mostly that of NH₃ and two alkanes, which it binds too weakly or not at all. In rev-vdW-DF2, 7 differences between them of over 0.2 eV (0.61 on average) were 25% off, and 100% had the right sign. So rev-vdW-DF2 missed our pass mark (0.2 eV and 25%, with differences under 50% off and 85% right in sign). Trends between faces are barely tested. No measured case had a halogen, a precursor or a large ligand, or was on Mo or a compound.", "That check is of clean faces. Among spectators only two values were checked, water's binding among O on Ru and CO's barrier to burning among O on Rh (with 0.44 of a layer, against the measured 0.5), and the mean absolute error was 0.18 eV (20% of the mean size) in rev-vdW-DF2, 0.33 (37%) in r²SCAN+rVV10, 0.18 (21%) in optB88-vdW and 0.27 (30%) in RPBE. These are too few for a pass.", "A lower arrangement may exist. A fragment that is no step's reactant has seldom had such a start.", "Of 161 random states and tops on covered faces, a search twice as long from another seed found one lower by over 0.1 eV for 29 (18%), by 1.12 eV at most, and only a higher one for 25. It found one for 1 of the 2 that had none.", "In 14 random cases with no spin in the narrower cells, VASP's r²SCAN+rVV10 gave the saddles' heights over their two ends within 0.008 eV of this program's on average (1.0% of their mean size), and 0.04 eV at worst."], "search": "The learned potential PET-MAD relaxed 112 starts, and then 64 changes to the lowest. The starts brought the free molecule down onto the layer or into a hole in it, or took its poses from the clean face, so a lower form may lie behind a barrier. Some were set aside, as it left the surface (2 starts). Another learned potential relaxed the lowest again. DFT relaxed 5 of the proposed structures.", "reaction": "H2(g) → H2*", "its_energy_eV": {"covered": {"rev-vdW-DF2": -0.08, "r²SCAN+rVV10": -0.07, "optB88-vdW": -0.1, "RPBE": 0.02, "range": "0.12 eV, of values near zero (0.03 eV without RPBE)", "signs": "too near zero to tell"}, "clean": {"rev-vdW-DF2": -0.05, "r²SCAN+rVV10": -0.05, "optB88-vdW": -0.06, "RPBE": 0.01}}, "rise_from_the_clean_face_eV": {"rev-vdW-DF2": -0.03, "r²SCAN+rVV10": -0.02, "optB88-vdW": -0.03, "RPBE": 0.01, "range": "0.04 eV, of values near zero (0.01 eV without RPBE)", "signs": "too near zero to tell"}, "in_rev-vdW-DF2": {"bonded": "it lies clear of the slab", "bonded_on_the_clean_face": "no bond to the slab", "bonds_to_the_slab_Å": "none, and the nearest contact is 3.62 Å", "own_bonds_Å": {"H1–H2": 0.75}, "bader_charge_e": -0.01, "bader_charges_e": {"H1": 0.01, "H2": -0.02}, "work_function_eV": {"the_layer_alone": 4.34, "with_it": 4.34}, "wavenumbers_cm-1": "113 140 178 201 218 4258", "to_the_nearest_spectators_Å": ["H1–H(l) 2.67", "H1–H(l) 2.71", "H1–H(l) 2.82"], "structure_Å": "H1 0.00 0.00 2.46; H2 -0.63 0.35 2.67; H(l) 1.82 -1.55 1.27; H(l) 0.05 -0.65 -0.18; H(l) 0.78 0.89 -0.11"}, "run_times": ["a search for a fragment's layers with the learned potential PET-MAD (117 atoms): 3,284 s on 16 vCPUs (AMD EPYC).", "anneals by molecular dynamics, and relaxations with a learned potential, and not DFT (114 atoms): 119 s on one shared H100.", "relaxations with a learned potential, and not DFT, 2 runs (114 to 116 atoms): 1 to 2 s each on one shared H100.", "rev-vdW-DF2 relaxation of a slab in our DFT code, 9 runs (114 to 116 atoms): 84 to 1,010 s each on 16 vCPUs (AMD EPYC, Intel Xeon).", "rev-vdW-DF2 single point on a slab in our DFT code, with a search for lower electronic states, 4 runs (114 to 116 atoms): 31 to 283 s each on 16 vCPUs (AMD EPYC, Intel Xeon).", "a search for a fragment's poses with the learned potential PET-MAD (86 atoms): 191 s on 16 vCPUs (Intel Xeon).", "a search for a fragment's poses among spectators with the learned potential PET-MAD (116 atoms): 567 s on 16 vCPUs (AMD EPYC).", "r²SCAN+rVV10 single point on a slab in our DFT code, with a search for lower electronic states, 2 runs (114 to 116 atoms): 152 to 184 s each on 16 vCPUs (Intel Xeon).", "optB88-vdW single point on a slab in our DFT code, with a search for lower electronic states, 2 runs (114 to 116 atoms): 59 to 115 s each on 16 vCPUs (Intel Xeon).", "RPBE single point on a slab in our DFT code, with a search for lower electronic states, 2 runs (114 to 116 atoms): 37 to 46 s each on 16 vCPUs (AMD EPYC, Intel Xeon).", "rev-vdW-DF2 force constants of an adsorbate by finite differences in our DFT code (116 atoms): 129 s on 16 vCPUs (AMD EPYC)."]}